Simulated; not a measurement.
{"formula": "LaAl2", "space_group": "Fd-3m", "property": "relaxed structure and ground state", "method": {"name": "AM05", "program": "VASP 6.6.1", "in_general": "The crystal is relaxed with density functional theory in VASP, a plane-wave PAW code, using AM05, a GGA functional, with spin. DFT starts from a learned potential's guess (PET-MAD or PET-OMat) where that lies near the starting structure, and from the starting structure too where the guess goes far. A few collinear magnetic orders are tried wherever a moment survives, and the relaxation keeps the starting symmetry unless such an order lowers it. All this is at 0 K, for perfectly ordered crystals, without zero-point energy, spin–orbit coupling, a Hubbard U or long-range dispersion forces. VASP gives the energies, forces and stresses, and our own optimiser moves the atoms and the cell, with the stress corrected for the finite cutoff."}, "structure": {"origin_choice": 2, "cell": {"a": 8.048}, "sites": [["La", "8a", 0.125, 0.125, 0.125], ["Al", "16d", 0.5, 0.5, 0.5]], "relaxed_in": "AM05", "starting_structure": "a calculated one from the Materials Project", "before_relaxation": {"space_group": "Fd-3m", "origin_choice": 2, "cell": {"a": 8.129}, "sites": [["La", "8a", 0.125, 0.125, 0.125], ["Al", "16d", 0.5, 0.5, 0.5]]}}, "values": {"volume_Å3_per_atom": 21.72, "density_g_per_cm3": 4.92, "formation_energy_eV_per_atom": -0.496, "band_gap_eV": 0.0, "magnetic_order": "none"}, "notes_on_the_results": {"notes": ["Relaxed LaAl₂: space group Fd-3m, 6 atoms in the primitive cell, 21.72 Å³ per atom, 4.92 g/cm³", "Neighbours: La has 12 Al at 3.34 Å and 4 La at 3.48 Å. Al has 6 Al at 2.85 Å and 6 La at 3.34 Å [icosahedron].", "Formation energy: −0.496 eV per atom, from double hcp La (space group P6_3/mmc) and fcc Al (space group Fm-3m).", "Magnetism: no moments. No lower state came from starting with parallel spins.", "Band gap (AM05): none, so it is a metal. The density of states at the Fermi level, averaged over about 0.1 eV, is 0.65 per eV per atom."]}, "run_times": {"this_calculation": ["VASP, AM05 single point, 4 runs (6 atoms): from 17 s (4×4×4 k-mesh, spin-polarised, light settings) to 38 s (7×7×7 k-mesh) on 16 vCPUs, summing to 1.8 min.", "The learned potential PET-OMat, finite-difference Hessian to precondition DFT's relaxation (6 atoms): 8 s on 4 vCPUs (Intel Xeon).", "VASP, AM05 relaxation (6 atoms, 5×5×5 k-mesh, 3 steps): 38 s on 16 vCPUs (AMD EPYC).", "VASP, AM05 single point with band energies (6 atoms, 7×7×7 k-mesh, bands at 47 k-points): 34 s on 16 vCPUs (AMD EPYC).", "Together these used 48 vCPU-minutes."]}}